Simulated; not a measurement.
{"layers_of": "CH", "formula": "CH", "series": "Only the coverage changes.", "face": "CsCl-type RuSi(110)", "about": "Part of a network of reactions for the thermal atomic layer deposition of RuSi on itself. The slab was cut from the crystal at rev-vdW-DF2's lattice (a = 2.931 Å), and is 6.3 Å thick, with its lowest 50% of atoms held and Ru and Si outermost. In rev-vdW-DF2 it had the lowest surface energy of 8 endings of 5 low-index faces that aren't polar, each in its smallest cell, at chemical potentials midway between those of the film's equilibria with its two neighbouring solids. In rev-vdW-DF2's tests of this slab with Cl, CO and an adatom, a finer k-mesh than the energies' moved an energy of adsorption by up to 0.03 eV (1.5%), a wider cell (where the site was the same) by 0.02 eV (1.1%), and more held layers by 0.04 eV (2.2%), where the percentages are of those energies' mean size. The film is taken to be this form of the crystal, though it may grow in another, or be amorphous.", "method": "Plane-wave PAW DFT in our DFT code. rev-vdW-DF2 made the structures and vibrations, from starts that learned potentials proposed, and r²SCAN+rVV10, optB88-vdW and RPBE are single points on those structures. optB88-vdW is close kin to rev-vdW-DF2, so their agreement shows little. RPBE has no dispersion, so it binds large fragments too weakly, to the slab and to each other. A star marks what is adsorbed. Energies are electronic, with no zero-point energy unless they say so. PET-MAD ran with D3 dispersion. The slab is Ru32Si32, with its lowest 32 atoms held, in a cell of 0.97 nm² by 22.5 Å, with a dipole correction. Its k-mesh is 2×2 shifted for structures and 3×3 for energies, which are extrapolated from a Gaussian smearing of 0.2 eV. Each energy had a search for lower electronic states. rev-vdW-DF2's also tested for a magnet, and the other methods have spin only where it found one. Each layer is the lowest that was found with every copy whole and touching the slab, and with no atom of the slab over about 1.8 Å from its site. It has to repeat with the cell, so an order that doesn't fit is missed. Copies may not come within bonding distance, of about 1.25 single bonds, except by metal, Si or B atoms, or as bare P. Nothing here tests a layer against breaking up, or against a compound of the film.", "known_errors": ["Against 9 binding energies of H, O and small molecules on Ru, Rh and Ir, derived from measurements, the mean absolute error was 0.33 eV (29% of the mean size) in rev-vdW-DF2, 0.49 (43%) in r²SCAN+rVV10, 0.33 (29%) in optB88-vdW and 0.29 (25%) in RPBE. In rev-vdW-DF2, all of them were too strong. RPBE's error is mostly that of NH₃ and two alkanes, which it binds too weakly or not at all. In rev-vdW-DF2, 7 differences between them of over 0.2 eV (0.61 on average) were 25% off, and 100% had the right sign. So rev-vdW-DF2 missed our pass mark (0.2 eV and 25%, with differences under 50% off and 85% right in sign). Trends between faces are barely tested. No measured case had a halogen, a precursor or a large ligand, or was on Mo or a compound.", "Against the 7 densest layers seen in vacuum on Ru and Rh, the mean absolute error was 0.10 of a layer (17% of the mean size) in rev-vdW-DF2, 0.14 (23%) in r²SCAN+rVV10, 0.10 (17%) in optB88-vdW and 0.08 (14%) in RPBE. Ours end where one more molecule binds by under 30 kT, partly at assumed temperatures, and Cl's and Br's were 56% and 31% too dense in rev-vdW-DF2, though slow sticking may limit the measured ones. Against 2 measured falls of binding with coverage on Ru, the mean absolute error was 0.18 eV (41% of the mean size) in rev-vdW-DF2, 0.15 (34%) in r²SCAN+rVV10, 0.18 (40%) in optB88-vdW and 0.07 (16%) in RPBE. So rev-vdW-DF2 met our pass mark (20% in the layers, and 0.2 eV and 50% in the falls). No measured case was of a large ligand, or on Mo or a compound.", "For 42 random fragments and faces, a search twice as long from another seed differed by 0.010 eV a copy on average over 216 counts (4% of their mean change with coverage), and 0.24 at worst, where no atom of the slab had moved by over 0.8 Å. Where one had, it was 0.037 eV a copy on average over 69 counts (11% of their mean change with coverage), and 0.23 at worst.", "In 54 random cases with no spin in the narrower cells, VASP's r²SCAN+rVV10 gave the changes in a copy's mean energy with coverage within 0.011 eV of this program's on average (2.4% of their mean size), and 0.05 eV at worst."], "search": "At each count the learned potential PET-MAD began 64 to 96 relaxations, of ordered and random arrangements and of changes to the lowest. Another learned potential also ranked the lowest, with short anneals. DFT relaxed up to 4 of each count, and a lower one may exist.", "reaction": "CH4(g) → CH* + 1.5 H2(g)", "how_to_read": "A further copy's energy is the mean for those added since the row before. Structures have z from the clean slab's highest atom. Distances between copies leave out H. Only the last listed copy vibrates, with everything else still, and it needn't be a typical one.", "clean_face_in_rev-vdW-DF2": {"sides_Å": [[10.15, 0.0], [-3.38, 9.57]], "repeats_of_its_smallest_cell": 8, "work_function_eV": 5.14, "highest_atoms_Å": "Si 6.77 5.98 -2.09; Si 1.69 5.98 -2.09; Si 5.08 3.59 -2.09; Si 8.46 1.20 -2.09; Si 0.00 3.59 -2.09; Si 3.38 1.20 -2.09; Si 3.38 8.38 -2.09; Si -1.69 8.37 -2.09; Ru 4.23 5.98 -2.18; Ru -0.85 5.98 -2.18; Ru 2.54 3.59 -2.18; Ru 5.92 1.20 -2.18; Ru 7.61 3.59 -2.18; Ru 0.85 1.20 -2.18; Ru 0.85 8.37 -2.18; Ru 5.92 8.37 -2.18; Si 5.08 7.18 0.00; Si 0.00 7.18 0.00; Si 3.39 4.79 0.00; Si 6.77 2.39 0.00; Si -1.69 4.79 0.00; Si 1.69 2.39 0.00; Si 5.08 0.00 0.00; Si 0.00 0.00 0.00; Ru 5.92 4.79 -0.15; Ru 0.85 4.79 -0.15; Ru 4.23 2.39 -0.15; Ru 7.62 0.00 -0.15; Ru -0.85 2.39 -0.15; Ru 2.54 0.00 -0.15; Ru 2.54 7.18 -0.15; Ru -2.54 7.18 -0.15"}, "layers": [{"copies": 1, "per_nm²": 1.0, "each_further_copy_eV": {"rev-vdW-DF2": 1.54, "r²SCAN+rVV10": 1.68, "optB88-vdW": 1.55, "RPBE": 2.04, "range": "0.50 eV, 29% of their mean size (0.14 eV without RPBE)", "signs": "agree"}, "in_rev-vdW-DF2": {"copies_by_their_bonds": {"C to 2 Ru and 1 Si": 1}, "bonds_to_the_slab_Å": {"C–Ru": "2.08", "C–Si": "1.82"}, "mean_bader_charge_e": -1.06, "work_function_eV": 5.02, "largest_move_of_a_slab_atom_Å": 0.32, "the_last_copy's_wavenumbers_cm-1": "395 489 616 643 762 3014", "structure_Å": "C 7.77 1.68 1.03; H 7.86 1.62 2.12"}}, {"copies": 4, "per_nm²": 4.1, "each_further_copy_eV": {"rev-vdW-DF2": 1.37, "r²SCAN+rVV10": 1.46, "optB88-vdW": 1.4, "RPBE": 1.86, "range": "0.49 eV, 32% of their mean size (0.09 eV without RPBE)", "signs": "agree"}, "mean_of_all_copies_eV": {"rev-vdW-DF2": 1.41, "r²SCAN+rVV10": 1.51, "optB88-vdW": 1.44, "RPBE": 1.9}, "in_rev-vdW-DF2": {"copies_by_their_bonds": {"C to 2 Ru and 1 Si": 4}, "bonds_to_the_slab_Å": {"C–Ru": "2.10", "C–Si": "1.82"}, "to_the_nearest_other_copy_Å": "2.93", "mean_bader_charge_e": -1.06, "work_function_eV": 4.74, "largest_move_of_a_slab_atom_Å": 0.25, "the_last_copy's_wavenumbers_cm-1": "420 529 620 735 779 3028", "structure_Å": "C 2.73 8.84 1.07; H 2.72 8.85 2.17; C 7.81 1.66 1.07; H 7.80 1.67 2.17; C 1.04 6.45 1.07; H 1.03 6.45 2.17; C -0.65 4.05 1.07; H -0.66 4.06 2.17"}}, {"copies": 6, "per_nm²": 6.2, "each_further_copy_eV": {"rev-vdW-DF2": 1.48, "r²SCAN+rVV10": 1.56, "optB88-vdW": 1.44, "RPBE": 1.9, "range": "0.46 eV, 29% of their mean size (0.12 eV without RPBE)", "signs": "agree"}, "mean_of_all_copies_eV": {"rev-vdW-DF2": 1.43, "r²SCAN+rVV10": 1.53, "optB88-vdW": 1.44, "RPBE": 1.9}, "in_rev-vdW-DF2": {"copies_by_their_bonds": {"C to 2 Ru and 1 Si": 4, "C to 2 Ru and 2 Si": 2}, "bonds_to_the_slab_Å": {"C–Ru": "2.08 to 2.44", "C–Si": "1.80 to 1.86"}, "to_the_nearest_other_copy_Å": "2.91 to 3.27", "mean_bader_charge_e": -1.23, "work_function_eV": 4.43, "largest_move_of_a_slab_atom_Å": 0.61, "the_last_copy_is_bonded": "C to 2 Ru and 2 Si", "the_last_copy's_wavenumbers_cm-1": "246 563 676 748 839 3015", "structure_Å": "C 4.24 5.90 1.14; H 4.20 5.82 2.24; C -0.73 4.11 0.99; H -0.67 4.17 2.09; C 7.78 1.71 1.05; H 7.77 1.70 2.15; C -0.94 7.84 1.03; H -1.03 7.91 2.12; C 2.75 8.80 1.00; H 2.79 8.72 2.10; C 6.03 8.51 1.40; H 5.95 8.41 2.49"}}, {"copies": 8, "per_nm²": 8.2, "each_further_copy_eV": {"rev-vdW-DF2": 1.79, "r²SCAN+rVV10": 1.88, "optB88-vdW": 1.85, "RPBE": 2.23, "range": "0.44 eV, 23% of their mean size (0.09 eV without RPBE)", "signs": "agree"}, "mean_of_all_copies_eV": {"rev-vdW-DF2": 1.52, "r²SCAN+rVV10": 1.62, "optB88-vdW": 1.54, "RPBE": 1.99}, "in_rev-vdW-DF2": {"copies_by_their_bonds": {"C to 2 Ru and 1 Si": 5, "C to 2 Ru and 2 Si": 3}, "bonds_to_the_slab_Å": {"C–Ru": "2.05 to 2.44", "C–Si": "1.81 to 1.89"}, "to_the_nearest_other_copy_Å": "2.80 to 3.15", "mean_bader_charge_e": -1.22, "work_function_eV": 4.24, "largest_move_of_a_slab_atom_Å": 0.65, "the_last_copy_is_bonded": "C to 2 Ru and 1 Si", "the_last_copy's_wavenumbers_cm-1": "407 525 645 745 807 3033", "structure_Å": "C 7.96 1.60 1.13; H 7.98 1.59 2.23; C 0.99 6.52 1.04; H 1.00 6.48 2.13; C 2.64 3.73 1.25; H 2.53 3.58 2.33; C 0.89 1.21 1.04; H 0.94 1.24 2.14; C 5.65 3.20 1.14; H 5.70 3.13 2.23; C 5.84 8.22 1.28; H 5.84 8.20 2.38; C 2.64 8.87 1.05; H 2.63 8.89 2.15; C 7.54 5.47 1.04; H 7.52 5.53 2.13"}}, {"copies": 9, "per_nm²": 9.3, "each_further_copy_eV": {"rev-vdW-DF2": 2.18, "r²SCAN+rVV10": 2.39, "optB88-vdW": 2.25, "RPBE": 2.62, "range": "0.44 eV, 19% of their mean size (0.21 eV without RPBE)", "signs": "agree"}, "mean_of_all_copies_eV": {"rev-vdW-DF2": 1.6, "r²SCAN+rVV10": 1.7, "optB88-vdW": 1.62, "RPBE": 2.06}, "in_rev-vdW-DF2": {"copies_by_their_bonds": {"C to 2 Ru and 1 Si": 6, "C to 2 Ru and 2 Si": 3}, "bonds_to_the_slab_Å": {"C–Ru": "2.05 to 2.38", "C–Si": "1.82 to 1.92"}, "to_the_nearest_other_copy_Å": "2.82 to 3.16", "mean_bader_charge_e": -1.17, "work_function_eV": 4.1, "largest_move_of_a_slab_atom_Å": 0.78, "the_last_copy_is_bonded": "C to 2 Ru and 1 Si", "the_last_copy's_wavenumbers_cm-1": "440 534 644 770 826 3027", "structure_Å": "C 7.94 1.61 1.13; H 7.97 1.58 2.23; C 1.15 6.36 1.14; H 1.11 6.36 2.24; C 2.64 3.73 1.20; H 2.48 3.51 2.27; C 0.87 1.23 1.14; H 0.92 1.30 2.23; C 5.61 3.21 1.14; H 5.63 3.16 2.24; C -1.13 8.02 1.13; H -1.17 8.04 2.23; C 5.81 8.22 1.29; H 5.77 8.16 2.39; C 2.64 8.90 1.05; H 2.67 8.90 2.15; C 7.51 5.46 1.05; H 7.50 5.49 2.15"}}, {"copies": 10, "per_nm²": 10.3, "each_further_copy_eV": {"rev-vdW-DF2": 2.13, "r²SCAN+rVV10": 2.12, "optB88-vdW": 2.25, "RPBE": 2.71, "range": "0.59 eV, 26% of their mean size (0.13 eV without RPBE)", "signs": "agree"}, "mean_of_all_copies_eV": {"rev-vdW-DF2": 1.65, "r²SCAN+rVV10": 1.74, "optB88-vdW": 1.68, "RPBE": 2.12}, "in_rev-vdW-DF2": {"copies_by_their_bonds": {"C to 2 Ru and 1 Si": 6, "C to 2 Ru and 2 Si": 4}, "bonds_to_the_slab_Å": {"C–Ru": "2.04 to 2.37", "C–Si": "1.81 to 1.85"}, "to_the_nearest_other_copy_Å": "2.84 to 2.94", "mean_bader_charge_e": -1.21, "work_function_eV": 4.12, "largest_move_of_a_slab_atom_Å": 0.26, "the_last_copy_is_bonded": "C to 2 Ru and 1 Si", "the_last_copy's_wavenumbers_cm-1": "433 479 641 739 772 3038", "structure_Å": "C 4.22 5.99 1.27; H 4.22 5.99 2.36; C 2.58 3.57 1.20; H 2.58 3.55 2.29; C 5.63 3.16 1.15; H 5.58 3.18 2.25; C 1.01 6.47 1.04; H 1.08 6.44 2.13; C 7.97 1.56 1.12; H 7.98 1.56 2.21; C 2.70 8.85 1.04; H 2.75 8.80 2.13; C -0.51 3.93 1.12; H -0.51 3.92 2.21; C 0.93 1.14 1.10; H 0.95 1.12 2.19; C 5.96 8.35 1.20; H 5.98 8.35 2.29; C 7.35 5.60 1.15; H 7.32 5.64 2.25"}}, {"copies": 12, "per_nm²": 12.3, "each_further_copy_eV": {"rev-vdW-DF2": 2.31, "r²SCAN+rVV10": 2.49, "optB88-vdW": 2.4, "RPBE": 2.86, "range": "0.55 eV, 22% of their mean size (0.18 eV without RPBE)", "signs": "agree"}, "mean_of_all_copies_eV": {"rev-vdW-DF2": 1.76, "r²SCAN+rVV10": 1.87, "optB88-vdW": 1.8, "RPBE": 2.24}, "in_rev-vdW-DF2": {"copies_by_their_bonds": {"C to 2 Ru and 1 Si": 8, "C to 2 Ru and 2 Si": 4}, "bonds_to_the_slab_Å": {"C–Ru": "2.06 to 2.30", "C–Si": "1.81 to 1.83"}, "to_the_nearest_other_copy_Å": "2.88 to 2.93", "mean_bader_charge_e": -1.17, "work_function_eV": 3.79, "largest_move_of_a_slab_atom_Å": 0.18, "the_last_copy_is_bonded": "C to 2 Ru and 1 Si", "the_last_copy's_wavenumbers_cm-1": "481 530 648 776 805 3035", "structure_Å": "C -0.51 3.96 1.11; H -0.46 3.92 2.21; C 7.95 1.56 1.11; H 8.00 1.53 2.21; C -1.17 8.01 1.11; H -1.22 8.05 2.20; C 2.87 8.74 1.11; H 2.92 8.71 2.20; C 7.29 5.62 1.11; H 7.24 5.65 2.20; C 5.59 3.23 1.11; H 5.55 3.26 2.20; C 4.23 5.98 1.20; H 4.24 5.99 2.29; C 0.85 1.20 1.20; H 0.85 1.20 2.29; C 5.93 8.38 1.20; H 5.93 8.38 2.29; C 2.54 3.59 1.20; H 2.55 3.59 2.29; C 1.18 6.35 1.11; H 1.23 6.31 2.21; C 3.90 0.83 1.11; H 3.85 0.87 2.21"}}], "denser_layers": "With 13 copies PET-MAD's relaxations left no such layer: two copies came within bonding distance (32 starts). DFT didn't try that count. So the last row is where the search ended, and a real layer may saturate before or after it.", "whether_the_methods_agree_on_further_copies": {"margin_eV": 0.05, "on_each_member's_sign": {"agree": 7, "disagree": 0}, "on_each_pair's_order": {"agree": 19, "disagree": 1, "too_close_to_tell": 1}}, "run_times": ["a search for a fragment's layers with the learned potential PET-MAD (96 atoms): 1,217 s on 16 vCPUs (AMD EPYC).", "anneals by molecular dynamics, and relaxations with a learned potential, and not DFT, 7 runs (66 to 88 atoms): 24 to 142 s each on one shared H100.", "relaxations with a learned potential, and not DFT, 7 runs (66 to 88 atoms): 1 s each on one shared H100.", "rev-vdW-DF2 relaxation of a slab in our DFT code, 26 runs (64 to 88 atoms): 22 to 245 s each on 16 vCPUs (AMD EPYC, Intel Xeon).", "rev-vdW-DF2 single point on a slab in our DFT code, with a search for lower electronic states, 9 runs (64 to 88 atoms): 13 to 327 s each on 16 vCPUs (AMD EPYC).", "r²SCAN+rVV10 single point on a slab in our DFT code, with a search for lower electronic states, 8 runs (64 to 88 atoms): 57 to 154 s each on 16 vCPUs (AMD EPYC, Intel Xeon).", "optB88-vdW single point on a slab in our DFT code, with a search for lower electronic states, 8 runs (64 to 88 atoms): 25 to 56 s each on 16 vCPUs (AMD EPYC).", "RPBE single point on a slab in our DFT code, with a search for lower electronic states, 8 runs (64 to 88 atoms): 15 to 37 s each on 16 vCPUs (AMD EPYC, Intel Xeon).", "rev-vdW-DF2 force constants of an adsorbate by finite differences in our DFT code, 7 runs (66 to 88 atoms): 126 to 199 s each on 16 vCPUs (AMD EPYC)."]}